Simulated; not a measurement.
{"formula": "K3Na3MnCl8", "space_group": "R-3m", "property": "relaxed structure and formation energy", "method": {"name": "r²SCAN+U+rVV10 (U = 1.7 eV on Mn)", "program": "dft", "known_error": "On oxides and halides with a U in our tests, it missed measured formation enthalpies by 0.03 eV per atom and volumes by 2% on average. Its competing phases and elements may have used any of our builds. Put on one zero, their energies agreed within 0.13 meV per atom in nine of ten, but about one magnetic run in fifty ended in another state."}, "notes": ["A learned potential took the relaxation's first steps, and DFT finished it. No distortion of lower symmetry was looked for, except any that an order of spins or orbitals brings, so the crystal may be unstable against one.", "The hull is built from a list of measured and predicted phases of these elements, in the same method. Most of those were relaxed by a learned potential and then loosely by DFT, which in a few left the potential's cell as it was.", "The energies of the metals with a U, and of O₂, F₂ and Cl₂, each have a shift that is fitted to measured formation enthalpies.", "A label such as Cl1 counts that element's sites, in the structure's order.", "The formation energy is relative to bcc K, bcc Na, Mn's fitted energy and Cl₂'s fitted energy.", "Our list of phases has no other structure of this formula, so none was compared.", "In our tests on five chlorides and bromides, the gap in r²SCAN with a U was up to 1.5 eV too narrow.", "r²SCAN+U+rVV10 can choose the wrong magnetic order, or give one to a crystal that really has none."], "caution": "Some of these results are doubtful; see the notes after them.", "structure": {"cell": {"a": 8.059, "c": 21.233}, "sites": [["K", "9d", 0.5, 0, 0.5], ["Na", "9e", 0.5, 0, 0], ["Mn", "3a", 0, 0, 0], ["Cl", "6c", 0, 0, 0.2602], ["Cl", "18h", 0.1532, 0.8468, 0.0678]], "relaxed_in": "r²SCAN+U+rVV10 (U = 1.7 eV on Mn)", "before_relaxation": {"source": "a calculated one from the Alexandria database", "space_group": "R-3m", "cell": {"a": 8.26, "c": 21.529}, "sites": [["K", "9d", 0.5, 0, 0.5], ["Na", "9e", 0.5, 0, 0], ["Mn", "3a", 0, 0, 0], ["Cl", "6c", 0, 0, 0.2599], ["Cl", "18h", 0.1502, 0.8498, 0.067]]}}, "values": {"formation_energy_eV_per_atom": -2.046, "energy_above_hull_meV_per_atom": 34, "band_gap_eV": 4.49, "gap_is_direct": true, "least_direct_gap_eV": 4.49, "density_g_per_cm3": 2.19, "volume_Å3_per_atom": 26.54, "magnetic_order": "ferromagnetic", "kind_of_order_is_decided_in_this_method": false, "net_moment_μB_per_formula_unit": 5.0, "dimensions_of_bonding": 3, "is_polar": false, "nearest_neighbours_Å": {"Mn–Cl": 2.58, "Na–Cl": 2.8, "K–Cl": 3.06}, "neighbours": {"K": "6 Cl (2 at 3.06 and 4 at 3.07 Å) [KCl₆ octahedron, angles 74 to 106°]", "Na": "6 Cl (2 at 2.80 and 4 at 2.82 Å) [NaCl₆ octahedron, angles 79 to 101°]", "Mn": "6 Cl at 2.58 Å [MnCl₆ octahedron]", "Cl1": "3 Na at 2.80 Å and 3 K at 3.06 Å", "Cl2": "1 Mn at 2.58 Å, 2 Na at 2.82 Å and 2 K at 3.07 Å"}, "lowest_mixture_of_other_formulas": [{"formula": "K3NaMnCl6", "space_group": "R-3c", "share_of_atoms": 0.733, "formation_energy_eV_per_atom": -2.076, "structure_is_from": "the Materials Project"}, {"formula": "NaCl", "space_group": "Fm-3m", "share_of_atoms": 0.267, "formation_energy_eV_per_atom": -2.091, "structure_is_from": "the Materials Project"}], "energy_above_that_mixture_meV_per_atom": 34}, "notes_on_the_results": {"notes": ["Another state ties with parallel spins, which are shown by convention.", "Through its 6 Cl, Na shares edges with 4 Na and 2 Mn. Through its 6 Cl, Mn shares edges with 6 Na. That count leaves out K.", "The magnetic order is undecided, since the lowest states are too close to rank with confidence. The spins lie 8.1 Å or more apart and hardly couple, so they would be paramagnetic at all but the lowest temperatures.", "The gap depends on the order: in r²SCAN+U+rVV10 and on the same k-points, another state, with opposed spins and no net moment, has a gap that is 0.14 eV wider.", "Occupations of the d shells' natural orbitals, out of 1 for each spin, with U = 1.7 eV on Mn: Mn, majority 1.00 × 5 and minority 0.09 × 2, 0.02 × 3.", "The band gap is direct, at Γ. Both edges of the gap belong to the majority spin. The valence bands are as high at the zone-boundary point k = (0, 0.5, 1), to within 0.01 eV. Here k is in the reciprocal axes of the conventional cell."]}, "run_times": {"relaxation_and_ground_state": ["The learned potential PET-OMat, first guess at the structure, which DFT may not use (15 atoms): 8 s on 4 vCPUs (Intel Xeon).", "r²SCAN+U+rVV10 single point, 3 runs (15 atoms, spin-polarised): from 12 s (3×3×3 k-mesh, light settings) to 27 s (3×3×3 k-mesh) on 4 vCPUs (Intel Xeon), summing to 57 s.", "r²SCAN+U+rVV10 single point, 6 runs (spin-polarised): from 7 s (30 atoms, 16 k-points, light settings) to 88 s (30 atoms, 64 k-points) on 16 vCPUs (Intel Xeon), summing to 2.3 min.", "r²SCAN+U+rVV10 relaxation (15 atoms, 3×3×3 k-mesh, spin-polarised, 5 steps): 9 s on 16 vCPUs (Intel Xeon).", "r²SCAN+U+rVV10 single point with band energies, 2 runs (15 atoms, 128 k-points, spin-polarised): 17 s (bands at 19 k-points) and 20 s (bands at 35 k-points) on 16 vCPUs (Intel Xeon).", "Together these used 54 vCPU-minutes."]}}